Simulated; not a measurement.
{"series": "on α-cristobalite SiO₂(101) with 4.9 single silanols per nm²: first GaL₃ binds at O–H and loses L as HL; and in this step N₂H₄ replaces the grafted group's L with NHNH₂, releasing HL", "what_changes": "the ligand L", "about": "These values are gathered from the members' own records, and the series may have further members that aren't given here. A pair of members is compared in the methods that have both. The methods disagree on it if two put it in opposite orders, each by more than any stated margin, and it's otherwise too close to tell if one is within that margin. Signs are counted likewise. A percentage is null where the mean size is within the margin. Agreement between methods doesn't show that they're right.", "quantities": [{"quantity": "the barrier from the lowest earlier minimum on the surface to the saddle, in eV", "methods_and_checks": ["Plane-wave PAW DFT on slabs in VASP 6.6.1, with no zero-point terms. A learned potential proposed the structures, r²SCAN+rVV10 converged them, and any other method is a single point on those. This sort of step missed our check against measurements. Against 4 measured apparent activation energies, of silanes with silica's OH and of water with Al–CH₃, with zero-point terms added, r²SCAN+rVV10 was off by 0.27 eV on average (31% of their mean size), and too low in 2. On the same structures the error was 0.26 eV (30%) in HSE06-D3(BJ), 0.28 eV (33%) in rev-vdW-DF2, 0.48 eV (56%) in RPBE. Of 5 differences over 0.3 eV between those cases, r²SCAN+rVV10 had the right sign in 3, and was off by 0.45 eV (55%) on average. One reference was measured in supercritical CO₂, and one is our slope through two measured rates. No barrier of a metal precursor, or on a nitride, was checked. As a rough test of energies, one molecule's ligand exchanges in r²SCAN+rVV10 released this share of a whole cycle's measured heat, which includes the film's condensation: 72% for Al₂O₃. These checks, and any counts of repeated searches, are from calculations in our DFT code, another code. On our DFT code's structures for 81 cases, VASP's barriers and energies differed from that code's by a mean 0.016 eV in r²SCAN+rVV10 (1.4% of their mean size), by 0.009 eV or less in HSE06-D3(BJ) and RPBE (under 1%), and by 0.031 eV in rev-vdW-DF2 (3%). In the 38 quickest of 64 cases that were repeated whole, r²SCAN+rVV10's values differed by a median 0.013 eV (1%). But three of those searches ended with another path or site, and had values up to fourfold, or 1.5 eV, apart. RPBE has no dispersion term, so can put a state that dispersion binds, as it does a large adsorbed molecule, far too high. The methods' agreement is therefore also counted without it. A value “on a cluster” is a hybrid's on the slab, corrected to the named method on a cluster that is cut from it, and so isn't independent of that hybrid's."], "members": [{"member": "Et", "r²SCAN+rVV10": 1.14, "HSE06-D3(BJ)": 1.27, "rev-vdW-DF2": 1.13, "RPBE": 1.3, "ωB97M-V on a cluster": 1.35}, {"member": "Me", "r²SCAN+rVV10": 1.26, "CCSD(T) on a cluster": 1.54, "HSE06-D3(BJ)": 1.35, "rev-vdW-DF2": 1.22, "RPBE": 1.37, "ωB97M-V on a cluster": 1.49}], "agreement": {"margin": 0.03, "all methods but RPBE and ωB97M-V on a cluster and CCSD(T) on a cluster": {"on_each_member's_sign": {"agree": 2, "disagree": 0}, "on_each_pair's_order": {"agree": 1, "disagree": 0}}, "all methods": {"on_each_member's_sign": {"agree": 2, "disagree": 0}, "on_each_pair's_order": {"agree": 1, "disagree": 0}}, "HSE06-D3(BJ) against r²SCAN+rVV10": {"on_each_member's_sign": {"agree": 2, "disagree": 0}, "on_each_pair's_order": {"agree": 1, "disagree": 0}, "mean_difference": 0.11, "mean_absolute_difference_as_percent_of_the_mean_size": 9.2, "mean_absolute_difference_in_changes_between_members_as_percent_of_their_mean_size": 33.3}, "rev-vdW-DF2 against r²SCAN+rVV10": {"on_each_member's_sign": {"agree": 2, "disagree": 0}, "on_each_pair's_order": {"agree": 1, "disagree": 0}, "mean_difference": -0.025, "mean_absolute_difference_as_percent_of_the_mean_size": 2.1, "mean_absolute_difference_in_changes_between_members_as_percent_of_their_mean_size": 25.0}, "RPBE against r²SCAN+rVV10": {"on_each_member's_sign": {"agree": 2, "disagree": 0}, "on_each_pair's_order": {"agree": 1, "disagree": 0}, "mean_difference": 0.135, "mean_absolute_difference_as_percent_of_the_mean_size": 11.3, "mean_absolute_difference_in_changes_between_members_as_percent_of_their_mean_size": 41.7}, "ωB97M-V on a cluster against r²SCAN+rVV10": {"on_each_member's_sign": {"agree": 2, "disagree": 0}, "on_each_pair's_order": {"agree": 1, "disagree": 0}, "mean_difference": 0.22, "mean_absolute_difference_as_percent_of_the_mean_size": 18.3, "mean_absolute_difference_in_changes_between_members_as_percent_of_their_mean_size": 16.7}}}, {"quantity": "the largest rise on the whole way from the reactants to the products, any desorption included, in eV", "methods_and_checks": ["Plane-wave PAW DFT on slabs in VASP 6.6.1, with no zero-point terms. A learned potential proposed the structures, r²SCAN+rVV10 converged them, and any other method is a single point on those. This sort of step missed our check against measurements. Against 4 measured apparent activation energies, of silanes with silica's OH and of water with Al–CH₃, with zero-point terms added, r²SCAN+rVV10 was off by 0.27 eV on average (31% of their mean size), and too low in 2. On the same structures the error was 0.26 eV (30%) in HSE06-D3(BJ), 0.28 eV (33%) in rev-vdW-DF2, 0.48 eV (56%) in RPBE. Of 5 differences over 0.3 eV between those cases, r²SCAN+rVV10 had the right sign in 3, and was off by 0.45 eV (55%) on average. One reference was measured in supercritical CO₂, and one is our slope through two measured rates. No barrier of a metal precursor, or on a nitride, was checked. As a rough test of energies, one molecule's ligand exchanges in r²SCAN+rVV10 released this share of a whole cycle's measured heat, which includes the film's condensation: 72% for Al₂O₃. These checks, and any counts of repeated searches, are from calculations in our DFT code, another code. On our DFT code's structures for 81 cases, VASP's barriers and energies differed from that code's by a mean 0.016 eV in r²SCAN+rVV10 (1.4% of their mean size), by 0.009 eV or less in HSE06-D3(BJ) and RPBE (under 1%), and by 0.031 eV in rev-vdW-DF2 (3%). In the 38 quickest of 64 cases that were repeated whole, r²SCAN+rVV10's values differed by a median 0.013 eV (1%). But three of those searches ended with another path or site, and had values up to fourfold, or 1.5 eV, apart. RPBE has no dispersion term, so can put a state that dispersion binds, as it does a large adsorbed molecule, far too high. The methods' agreement is therefore also counted without it. A value “on a cluster” is a hybrid's on the slab, corrected to the named method on a cluster that is cut from it, and so isn't independent of that hybrid's."], "members": [{"member": "Et", "r²SCAN+rVV10": 1.14, "HSE06-D3(BJ)": 1.27, "rev-vdW-DF2": 1.13, "RPBE": 1.3, "ωB97M-V on a cluster": 1.35}, {"member": "Me", "r²SCAN+rVV10": 1.26, "CCSD(T) on a cluster": 1.54, "HSE06-D3(BJ)": 1.35, "rev-vdW-DF2": 1.22, "RPBE": 1.37, "ωB97M-V on a cluster": 1.49}], "agreement": {"margin": 0.03, "all methods but RPBE and ωB97M-V on a cluster and CCSD(T) on a cluster": {"on_each_member's_sign": {"agree": 2, "disagree": 0}, "on_each_pair's_order": {"agree": 1, "disagree": 0}}, "all methods": {"on_each_member's_sign": {"agree": 2, "disagree": 0}, "on_each_pair's_order": {"agree": 1, "disagree": 0}}, "HSE06-D3(BJ) against r²SCAN+rVV10": {"on_each_member's_sign": {"agree": 2, "disagree": 0}, "on_each_pair's_order": {"agree": 1, "disagree": 0}, "mean_difference": 0.11, "mean_absolute_difference_as_percent_of_the_mean_size": 9.2, "mean_absolute_difference_in_changes_between_members_as_percent_of_their_mean_size": 33.3}, "rev-vdW-DF2 against r²SCAN+rVV10": {"on_each_member's_sign": {"agree": 2, "disagree": 0}, "on_each_pair's_order": {"agree": 1, "disagree": 0}, "mean_difference": -0.025, "mean_absolute_difference_as_percent_of_the_mean_size": 2.1, "mean_absolute_difference_in_changes_between_members_as_percent_of_their_mean_size": 25.0}, "RPBE against r²SCAN+rVV10": {"on_each_member's_sign": {"agree": 2, "disagree": 0}, "on_each_pair's_order": {"agree": 1, "disagree": 0}, "mean_difference": 0.135, "mean_absolute_difference_as_percent_of_the_mean_size": 11.3, "mean_absolute_difference_in_changes_between_members_as_percent_of_their_mean_size": 41.7}, "ωB97M-V on a cluster against r²SCAN+rVV10": {"on_each_member's_sign": {"agree": 2, "disagree": 0}, "on_each_pair's_order": {"agree": 1, "disagree": 0}, "mean_difference": 0.22, "mean_absolute_difference_as_percent_of_the_mean_size": 18.3, "mean_absolute_difference_in_changes_between_members_as_percent_of_their_mean_size": 16.7}}}, {"quantity": "the saddle's energy from the gas, in eV", "methods_and_checks": ["Plane-wave PAW DFT on slabs in VASP 6.6.1, with no zero-point terms. A learned potential proposed the structures, r²SCAN+rVV10 converged them, and any other method is a single point on those. This sort of step missed our check against measurements. Against 4 measured apparent activation energies, of silanes with silica's OH and of water with Al–CH₃, with zero-point terms added, r²SCAN+rVV10 was off by 0.27 eV on average (31% of their mean size), and too low in 2. On the same structures the error was 0.26 eV (30%) in HSE06-D3(BJ), 0.28 eV (33%) in rev-vdW-DF2, 0.48 eV (56%) in RPBE. Of 5 differences over 0.3 eV between those cases, r²SCAN+rVV10 had the right sign in 3, and was off by 0.45 eV (55%) on average. One reference was measured in supercritical CO₂, and one is our slope through two measured rates. No barrier of a metal precursor, or on a nitride, was checked. As a rough test of energies, one molecule's ligand exchanges in r²SCAN+rVV10 released this share of a whole cycle's measured heat, which includes the film's condensation: 72% for Al₂O₃. These checks, and any counts of repeated searches, are from calculations in our DFT code, another code. On our DFT code's structures for 81 cases, VASP's barriers and energies differed from that code's by a mean 0.016 eV in r²SCAN+rVV10 (1.4% of their mean size), by 0.009 eV or less in HSE06-D3(BJ) and RPBE (under 1%), and by 0.031 eV in rev-vdW-DF2 (3%). In the 38 quickest of 64 cases that were repeated whole, r²SCAN+rVV10's values differed by a median 0.013 eV (1%). But three of those searches ended with another path or site, and had values up to fourfold, or 1.5 eV, apart. RPBE has no dispersion term, so can put a state that dispersion binds, as it does a large adsorbed molecule, far too high. The methods' agreement is therefore also counted without it. A value “on a cluster” is a hybrid's on the slab, corrected to the named method on a cluster that is cut from it, and so isn't independent of that hybrid's."], "members": [{"member": "Et", "r²SCAN+rVV10": -0.04, "HSE06-D3(BJ)": 0.11, "rev-vdW-DF2": 0.05, "RPBE": 0.6, "ωB97M-V on a cluster": 0.24}, {"member": "Me", "r²SCAN+rVV10": 0.05, "CCSD(T) on a cluster": 0.34, "HSE06-D3(BJ)": 0.17, "rev-vdW-DF2": 0.11, "RPBE": 0.7, "ωB97M-V on a cluster": 0.34}], "agreement": {"margin": 0.03, "all methods but RPBE and ωB97M-V on a cluster and CCSD(T) on a cluster": {"on_each_member's_sign": {"agree": 1, "disagree": 1}, "on_each_pair's_order": {"agree": 1, "disagree": 0}}, "all methods": {"on_each_member's_sign": {"agree": 1, "disagree": 1}, "on_each_pair's_order": {"agree": 1, "disagree": 0}}, "HSE06-D3(BJ) against r²SCAN+rVV10": {"on_each_member's_sign": {"agree": 1, "disagree": 1}, "on_each_pair's_order": {"agree": 1, "disagree": 0}, "mean_difference": 0.135, "mean_absolute_difference_as_percent_of_the_mean_size": 300.0, "mean_absolute_difference_in_changes_between_members_as_percent_of_their_mean_size": 33.3}, "rev-vdW-DF2 against r²SCAN+rVV10": {"on_each_member's_sign": {"agree": 1, "disagree": 1}, "on_each_pair's_order": {"agree": 1, "disagree": 0}, "mean_difference": 0.075, "mean_absolute_difference_as_percent_of_the_mean_size": 166.7, "mean_absolute_difference_in_changes_between_members_as_percent_of_their_mean_size": 33.3}, "RPBE against r²SCAN+rVV10": {"on_each_member's_sign": {"agree": 1, "disagree": 1}, "on_each_pair's_order": {"agree": 1, "disagree": 0}, "mean_difference": 0.645, "mean_absolute_difference_as_percent_of_the_mean_size": 1433.3, "mean_absolute_difference_in_changes_between_members_as_percent_of_their_mean_size": 11.1}, "ωB97M-V on a cluster against r²SCAN+rVV10": {"on_each_member's_sign": {"agree": 1, "disagree": 1}, "on_each_pair's_order": {"agree": 1, "disagree": 0}, "mean_difference": 0.285, "mean_absolute_difference_as_percent_of_the_mean_size": 633.3, "mean_absolute_difference_in_changes_between_members_as_percent_of_their_mean_size": 11.1}}}, {"quantity": "the adsorption energy, in eV", "methods_and_checks": ["Plane-wave PAW DFT on slabs in VASP 6.6.1, with no zero-point terms. A learned potential proposed the structures, r²SCAN+rVV10 converged them, and any other method is a single point on those. This sort of step missed our check against measurements. Against 4 measured apparent activation energies, of silanes with silica's OH and of water with Al–CH₃, with zero-point terms added, r²SCAN+rVV10 was off by 0.27 eV on average (31% of their mean size), and too low in 2. On the same structures the error was 0.26 eV (30%) in HSE06-D3(BJ), 0.28 eV (33%) in rev-vdW-DF2, 0.48 eV (56%) in RPBE. Of 5 differences over 0.3 eV between those cases, r²SCAN+rVV10 had the right sign in 3, and was off by 0.45 eV (55%) on average. One reference was measured in supercritical CO₂, and one is our slope through two measured rates. No barrier of a metal precursor, or on a nitride, was checked. As a rough test of energies, one molecule's ligand exchanges in r²SCAN+rVV10 released this share of a whole cycle's measured heat, which includes the film's condensation: 72% for Al₂O₃. These checks, and any counts of repeated searches, are from calculations in our DFT code, another code. On our DFT code's structures for 81 cases, VASP's barriers and energies differed from that code's by a mean 0.016 eV in r²SCAN+rVV10 (1.4% of their mean size), by 0.009 eV or less in HSE06-D3(BJ) and RPBE (under 1%), and by 0.031 eV in rev-vdW-DF2 (3%). In the 38 quickest of 64 cases that were repeated whole, r²SCAN+rVV10's values differed by a median 0.013 eV (1%). But three of those searches ended with another path or site, and had values up to fourfold, or 1.5 eV, apart. RPBE has no dispersion term, so can put a state that dispersion binds, as it does a large adsorbed molecule, far too high. The methods' agreement is therefore also counted without it. A value “on a cluster” is a hybrid's on the slab, corrected to the named method on a cluster that is cut from it, and so isn't independent of that hybrid's."], "members": [{"member": "Et", "note": "In its adsorbed state a bond of the surface's own has already changed.", "r²SCAN+rVV10": -1.18, "HSE06-D3(BJ)": -1.15, "rev-vdW-DF2": -1.08, "RPBE": -0.7, "ωB97M-V on a cluster": -1.11}, {"member": "Me", "note": "In its adsorbed state a bond of the surface's own has already changed.", "r²SCAN+rVV10": -1.21, "CCSD(T) on a cluster": -1.2, "HSE06-D3(BJ)": -1.18, "rev-vdW-DF2": -1.11, "RPBE": -0.67, "ωB97M-V on a cluster": -1.14}], "agreement": {"margin": 0.03, "all methods but RPBE and ωB97M-V on a cluster and CCSD(T) on a cluster": {"on_each_member's_sign": {"agree": 2, "disagree": 0}, "on_each_pair's_order": {"agree": 0, "disagree": 0, "too_close_to_tell": 1}}, "all methods": {"on_each_member's_sign": {"agree": 2, "disagree": 0}, "on_each_pair's_order": {"agree": 0, "disagree": 0, "too_close_to_tell": 1}}, "HSE06-D3(BJ) against r²SCAN+rVV10": {"on_each_member's_sign": {"agree": 2, "disagree": 0}, "on_each_pair's_order": {"agree": 0, "disagree": 0, "too_close_to_tell": 1}, "mean_difference": 0.03, "mean_absolute_difference_as_percent_of_the_mean_size": 2.5, "mean_absolute_difference_in_changes_between_members_as_percent_of_their_mean_size": 0.0}, "rev-vdW-DF2 against r²SCAN+rVV10": {"on_each_member's_sign": {"agree": 2, "disagree": 0}, "on_each_pair's_order": {"agree": 0, "disagree": 0, "too_close_to_tell": 1}, "mean_difference": 0.1, "mean_absolute_difference_as_percent_of_the_mean_size": 8.4, "mean_absolute_difference_in_changes_between_members_as_percent_of_their_mean_size": 0.0}, "RPBE against r²SCAN+rVV10": {"on_each_member's_sign": {"agree": 2, "disagree": 0}, "on_each_pair's_order": {"agree": 0, "disagree": 0, "too_close_to_tell": 1}, "mean_difference": 0.51, "mean_absolute_difference_as_percent_of_the_mean_size": 42.7, "mean_absolute_difference_in_changes_between_members_as_percent_of_their_mean_size": 200.0}, "ωB97M-V on a cluster against r²SCAN+rVV10": {"on_each_member's_sign": {"agree": 2, "disagree": 0}, "on_each_pair's_order": {"agree": 0, "disagree": 0, "too_close_to_tell": 1}, "mean_difference": 0.07, "mean_absolute_difference_as_percent_of_the_mean_size": 5.9, "mean_absolute_difference_in_changes_between_members_as_percent_of_their_mean_size": 0.0}}}, {"quantity": "the reaction energy, in eV", "methods_and_checks": ["Plane-wave PAW DFT on slabs in VASP 6.6.1, with no zero-point terms. A learned potential proposed the structures, r²SCAN+rVV10 converged them, and any other method is a single point on those. This sort of step missed our check against measurements. Against 4 measured apparent activation energies, of silanes with silica's OH and of water with Al–CH₃, with zero-point terms added, r²SCAN+rVV10 was off by 0.27 eV on average (31% of their mean size), and too low in 2. On the same structures the error was 0.26 eV (30%) in HSE06-D3(BJ), 0.28 eV (33%) in rev-vdW-DF2, 0.48 eV (56%) in RPBE. Of 5 differences over 0.3 eV between those cases, r²SCAN+rVV10 had the right sign in 3, and was off by 0.45 eV (55%) on average. One reference was measured in supercritical CO₂, and one is our slope through two measured rates. No barrier of a metal precursor, or on a nitride, was checked. As a rough test of energies, one molecule's ligand exchanges in r²SCAN+rVV10 released this share of a whole cycle's measured heat, which includes the film's condensation: 72% for Al₂O₃. These checks, and any counts of repeated searches, are from calculations in our DFT code, another code. On our DFT code's structures for 81 cases, VASP's barriers and energies differed from that code's by a mean 0.016 eV in r²SCAN+rVV10 (1.4% of their mean size), by 0.009 eV or less in HSE06-D3(BJ) and RPBE (under 1%), and by 0.031 eV in rev-vdW-DF2 (3%). In the 38 quickest of 64 cases that were repeated whole, r²SCAN+rVV10's values differed by a median 0.013 eV (1%). But three of those searches ended with another path or site, and had values up to fourfold, or 1.5 eV, apart. RPBE has no dispersion term, so can put a state that dispersion binds, as it does a large adsorbed molecule, far too high. The methods' agreement is therefore also counted without it. A value “on a cluster” is a hybrid's on the slab, corrected to the named method on a cluster that is cut from it, and so isn't independent of that hybrid's."], "members": [{"member": "Et", "r²SCAN+rVV10": -1.02, "HSE06-D3(BJ)": -0.91, "rev-vdW-DF2": -0.96, "RPBE": -0.74}, {"member": "Me", "r²SCAN+rVV10": -0.97, "HSE06-D3(BJ)": -0.86, "rev-vdW-DF2": -0.92, "RPBE": -0.52}], "agreement": {"margin": 0.03, "all methods but RPBE": {"on_each_member's_sign": {"agree": 2, "disagree": 0}, "on_each_pair's_order": {"agree": 1, "disagree": 0}}, "all methods": {"on_each_member's_sign": {"agree": 2, "disagree": 0}, "on_each_pair's_order": {"agree": 1, "disagree": 0}}, "HSE06-D3(BJ) against r²SCAN+rVV10": {"on_each_member's_sign": {"agree": 2, "disagree": 0}, "on_each_pair's_order": {"agree": 1, "disagree": 0}, "mean_difference": 0.11, "mean_absolute_difference_as_percent_of_the_mean_size": 11.1, "mean_absolute_difference_in_changes_between_members_as_percent_of_their_mean_size": 0.0}, "rev-vdW-DF2 against r²SCAN+rVV10": {"on_each_member's_sign": {"agree": 2, "disagree": 0}, "on_each_pair's_order": {"agree": 1, "disagree": 0}, "mean_difference": 0.055, "mean_absolute_difference_as_percent_of_the_mean_size": 5.5, "mean_absolute_difference_in_changes_between_members_as_percent_of_their_mean_size": 20.0}, "RPBE against r²SCAN+rVV10": {"on_each_member's_sign": {"agree": 2, "disagree": 0}, "on_each_pair's_order": {"agree": 1, "disagree": 0}, "mean_difference": 0.365, "mean_absolute_difference_as_percent_of_the_mean_size": 36.7, "mean_absolute_difference_in_changes_between_members_as_percent_of_their_mean_size": 340.0}}}]}